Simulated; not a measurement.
{"formula": "Y3IrAg", "space_group": "Fmmm", "property": "relaxed structure and formation energy", "method": {"name": "r²SCAN", "program": "dft", "known_error": "On alloys and other crystals with few anions or none in our tests, it missed measured formation enthalpies by 0.05 eV per atom and volumes by 1.5% on average. Its competing phases and elements may have used any of our builds. Put on one zero, their energies agreed within 0.13 meV per atom in nine of ten, but about one magnetic run in fifty ended in another state."}, "notes": ["The values with spin–orbit coupling rest on a further run, with no atom moved. All the others leave it out.", "The hull is built from a list of measured and predicted phases of these elements, in the same method. Most of those were relaxed by a learned potential and then loosely by DFT, which in a few left the potential's cell as it was.", "In our tests the cohesive energies of 22 transition metals missed by 0.4 eV per atom on average, and a compound carries its elements' errors in proportion.", "The states at the Fermi level are averaged over about 0.1 eV.", "A label such as Y1 counts that element's sites, in the structure's order.", "The formation energy is relative to hcp Y (ferromagnetic in r²SCAN, unlike the real metal; the moments lower that metal by about 40 meV per Y atom), fcc Ir and fcc Ag.", "Our list of phases has no other structure of this formula, so none was compared."], "structure": {"cell": {"a": 6.367, "b": 9.654, "c": 15.931}, "sites": [["Y", "8i", 0, 0, 0.1979], ["Y", "16m", 0, 0.1876, 0.3946], ["Ir", "8f", 0.25, 0.25, 0.25], ["Ag", "8g", 0.2079, 0, 0]], "relaxed_in": "r²SCAN", "before_relaxation": {"source": "a calculated one from the Alexandria database", "space_group": "C2/m", "cell": {"a": 6.363, "b": 15.996, "c": 5.743, "beta": 121.49}, "sites": [["Y", "4g", 0, 0.1954, 0], ["Y", "8j", 0.1874, 0.3927, 0.368], ["Ir", "4h", 0, 0.2497, 0.5], ["Ag", "4i", 0.2208, 0, 0.0229]]}}, "values": {"formation_energy_eV_per_atom": -0.529, "energy_above_hull_meV_per_atom": 59, "cohesive_energy_eV_per_atom": 5.0, "band_gap_eV": 0.0, "states_at_fermi_level_per_eV_per_atom": 0.65, "unenhanced_sommerfeld_coefficient_mJ_per_K2_per_mol_of_atoms": 1.54, "density_g_per_cm3": 7.69, "volume_Å3_per_atom": 24.48, "magnetic_order": "none", "formation_energy_with_spin_orbit_eV_per_atom": -0.525, "band_gap_with_spin_orbit_eV": 0.0, "states_at_fermi_level_with_spin_orbit_per_eV_per_atom": 0.69, "dimensions_of_bonding": 3, "is_polar": false, "nearest_neighbours_Å": {"Ag–Ag": 2.65, "Y–Ir": 2.86}, "neighbours": {"Y1": "4 Ir at 3.01 Å, 6 Y (2 at 3.36, 2 at 3.59 and 2 at 3.62 Å) and 2 Ag at 3.42 Å", "Y2": "2 Ir at 2.86 Å, 4 Ag (2 at 3.09 and 2 at 3.70 Å) and 6 Y (2 at 3.36, 2 at 3.40 and 2 at 3.62 Å)", "Ir": "8 Y (4 at 2.86 and 4 at 3.01 Å) and 2 Ir at 3.18 Å", "Ag": "1 Ag at 2.65 Å and 10 Y (4 at 3.09, 2 at 3.42 and 4 at 3.70 Å)"}, "lowest_mixture_of_other_formulas": [{"formula": "YAg", "space_group": "Pm-3m", "share_of_atoms": 0.4, "formation_energy_eV_per_atom": -0.323, "structure_is_from": "the Materials Project"}, {"formula": "Y7Ir3", "space_group": "Pnma", "share_of_atoms": 0.333, "formation_energy_eV_per_atom": -0.713, "structure_is_by_analogy": true}, {"formula": "Y5Ir3", "space_group": "P4/ncc", "share_of_atoms": 0.267, "formation_energy_eV_per_atom": -0.832, "structure_is_from": "the Materials Project"}], "energy_above_that_mixture_meV_per_atom": 59}, "notes_on_the_results": {"notes": ["DFT reaches this structure both by itself and after a learned potential has taken the relaxation's first steps. No distortion of lower symmetry was looked for, except any that an order of spins or orbitals brings, so the crystal may be unstable against one.", "The crystal's relaxation began in space group C2/m with 10 atoms in the primitive cell, and ended within 0.03 Å of the higher symmetry of space group Fmmm.", "No lower state came from starting with parallel or opposed spins."]}, "run_times": {"relaxation_and_ground_state": ["The learned potential PET-MAD, first guess at the structure, which DFT may not use (10 atoms): 14 s on 4 vCPUs (AMD EPYC).", "r²SCAN single point, 4 runs (10 atoms): from 13 s (144 k-points, light settings) to 31 s (40 k-points, spin-polarised) on 4 vCPUs (AMD EPYC), summing to 86 s.", "r²SCAN single point, 9 runs (spin-polarised, light settings): from 10 s (10 atoms, 144 k-points) to 30 s (20 atoms, 72 k-points) on 16 vCPUs (AMD EPYC), summing to 2.8 min.", "r²SCAN relaxation, 4 runs (10 atoms): from 9 s (63 k-points, 5 steps) to 23 s (400 k-points, 5 steps) on 16 vCPUs (AMD EPYC), summing to 64 s.", "r²SCAN single point with band energies (10 atoms, 192 k-points, bands at 304 k-points): 15 s on 16 vCPUs (AMD EPYC).", "r²SCAN single point with density of states (10 atoms, 75 k-points, 600-point k-mesh for the density of states): 11 s on 16 vCPUs (AMD EPYC).", "r²SCAN+SOC single point with density of states (10 atoms, 75 k-points, 600-point k-mesh for the density of states): 38 s on 16 vCPUs (AMD EPYC).", "Together these used 86 vCPU-minutes."]}}